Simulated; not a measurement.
{"formula": "VPd6Cu2", "space_group": "C2/m", "property": "electric field gradients and quadrupole couplings", "method": {"name": "r²SCAN", "program": "our DFT code", "known_error": "In our tests on 74 crystals, none a known magnet or with a U, 83 quadrupole couplings lay typically 10% from the measured ones, but small ones can be far off, and in four salts with nearly degenerate d orbitals Fe's Mössbauer splittings were mostly 1.6 to 3 times too large."}, "notes": ["The gradients are for atoms at rest. Vzz is the tensor's principal value of largest size. A coupling is the size of eQVzz/h, for the isotope's tabulated quadrupole moment Q (Stone, IAEA, INDC(NDS)-0833, 2021). A site's number counts its element's sites in the structure's order.", "The gradients are those of the magnetic state, whose order, uneven filling of the orbitals or slight distortion can give a site a gradient or an asymmetry that the structure's symmetry forbids. Where it makes a site's atoms differ, the largest is given. An NQR line leaves out the hyperfine field of that order, which would split it.", "The remaining notes are on the crystal's structure and ground state.", "r²SCAN can give a metal moments that are too large, or that the real one lacks, and can choose the wrong order."], "caution": "Some of these results are doubtful; see the notes after them.", "structure": {"cell": {"a": 8.419, "b": 3.914, "c": 7.992, "beta": 105.91}, "sites": [["V", "2a", 0, 0, 0], ["Pd", "4i", 0.0037, 0, 0.318], ["Pd", "4i", 0.3348, 0, 0.4446], ["Pd", "4i", 0.3381, 0, 0.1039], ["Cu", "4i", 0.3272, 0, 0.7742]], "relaxed_in": "r²SCAN", "starting_structure": "a calculated one from the Alexandria database"}, "values": {"sites": {"V": {"Vzz_1e21_V_per_m2": 1.42, "asymmetry": 0.71, "isotope": "51V", "quadrupole_coupling_size_MHz": 1.79, "highest_NQR_line_MHz": 0.362}, "Pd1": {"Vzz_1e21_V_per_m2": 9.95, "asymmetry": 0.1, "isotope": "105Pd", "quadrupole_coupling_size_MHz": 159, "highest_NQR_line_MHz": 47.6}, "Pd2": {"Vzz_1e21_V_per_m2": 1.13, "asymmetry": 0.58, "isotope": "105Pd", "quadrupole_coupling_size_MHz": 18.1, "highest_NQR_line_MHz": 5.13}, "Pd3": {"Vzz_1e21_V_per_m2": 5.33, "asymmetry": 0.65, "isotope": "105Pd", "quadrupole_coupling_size_MHz": 85.1, "highest_NQR_line_MHz": 23.9}, "Cu": {"Vzz_1e21_V_per_m2": -1.69, "asymmetry": 0.17, "Vzz_axis": "at 47° to its shortest bond (to Pd)", "isotope": "63Cu", "quadrupole_coupling_size_MHz": 8.98, "highest_NQR_line_MHz": 4.51}}}, "ground_state": {"method": "r²SCAN", "program": "our DFT code", "energy_above_hull_meV_per_atom": 30, "magnetic_order": "antiferromagnetic"}, "notes_on_the_results": {"notes": ["By Löwdin's projections, Cu's d orbitals hold 9.75 electrons, and dxy + dx²−y² − (dxz + dyz)/2 − dz² is −0.02, with z along the axis of Vzz. These counts move charge from anions to cations, so they compare only between sites with like neighbours, and to about 0.03 electron. A positive imbalance makes Vzz more positive, but uneven p orbitals, which aren't counted, often outweigh it.", "The gradient at Pd1, Pd2 and Pd3 is what is left of large parts that cancel. In our repeats of gradients over 0.3 × 10²¹ V/m² that passed our other checks, our DFT code's and VASP's sizes differed by over a quarter at 3 of 36 sites of Pd and 12 of 55 of Pt.", "At V, Pd1, Pd2 and Pd3, a coarser mesh of k-points may change the gradient by up to a quarter, or by 0.04 × 10²¹ V/m² where it is small."]}, "run_times": {"this_property": ["Our DFT code, r²SCAN single point with electric field gradients, 2 runs (18 atoms, spin-polarised): 5.0 min (378 k-points) and 6.3 min (784 k-points) on 16 vCPUs (AMD EPYC).", "Our DFT code, r²SCAN single point (18 atoms, 378 k-points, spin-polarised): 5.1 min on 16 vCPUs (AMD EPYC).", "Together these used 4.4 vCPU-hours."]}}